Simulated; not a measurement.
{"material": "amorphous SiO₂/largely crystalline HfO₂ with an oxide layer of 75% Ba and 25% Ga", "family": "dipole layers between amorphous silica and largely crystalline hafnia", "design": {"dopant": "Ba", "codopant": "Ga", "share": 25}, "added_cations_1e14_per_cm2": {"Ba": 5.44, "Ga": 1.81}, "method": "Learned potentials made this structure. NEP89 quenched the two films, and PET-MAD relaxed them, and then, with every mass set to 25 u, melted the middle of the stack at 5000 K, held it at 3200 K for 4.5 ps, cooled it to 1400 K in 9 ps and then to 100 K, and relaxed it. r²SCAN at 500 eV (PAW, Γ point, dipole correction) then relaxed it for up to 12 steps, towards 0.12 eV/Å. Atoms tagged 0 stayed where the potentials put them, and those tagged 2 moved as one body. The undoped stacks' and crystalline oxides' values were calculated beforehand in the DFT code, with the same PAW files. A threshold shift is the vacuum step of a blank, which is the same stack with a layer of HfO₂, less this stack's.", "check_against_measurements": "This method missed its check: for six elements, differences between mean shifts were 0.32 V off, where 0.25 was allowed and predicting no change gives 0.44. That supports a large change's direction, and not its size. The other quantities are unchecked. No measured shift was compared for Ba. No measured shift was compared for Ga.", "limits": "There is no silicon channel, gate metal or fixed charge, and the layer was put at the interface by hand. The potentials have no explicit long-range electrostatics. PET-MAD's energies favour large dipoles more than r²SCAN's do, so it probably exaggerates differences between layers. The slab's free faces can set its gap. The melt's height is fixed by an assumed volume for each oxide, which the added thickness mostly repeats.", "note": "This is one small glass. Its step scatters from glass to glass by 0.6 to 1.2 V, depending on the layer, so only the mean of many is a prediction. A state's shares are as the DFT code divides it among the atoms, and another division would give other shares.", "zero_of_the_shifts": "The blank only adds HfO₂ to HfO₂, which should shift nothing, yet its vacuum step lies 0.26 ± 0.05 V from that of the stack with no layer, for an unknown cause. So the zero of these shifts is unsure by about that much, and those from the blank were mostly more negative than the measured ones.", "threshold_shift_of_all_cells_V": {"mean": -0.986, "standard_error": 0.088, "cells": 128, "mean_from_the_stack_with_no_layer": -0.721}, "r2SCAN": {"vacuum_step_hafnia_less_silica_eV": -0.373, "slab_gap_eV": 3.879, "highest_filled_state_shares": {"O": 0.9, "Si": 0.0, "Hf": 0.03, "Ba": 0.05, "Ga": 0.02}, "lowest_empty_state_shares": {"O": 0.63, "Si": 0.2, "Hf": 0.01, "Ba": 0.04, "Ga": 0.13}, "threshold_shift_V": -0.542, "largest_force_left_eV_per_angstrom": 0.081, "dopants": {"Ba": {"effective_coordination_number": 4.89, "oxygen_bond_angstrom": 2.673, "share_of_its_oxygens_on_Si": 0.48, "share_of_its_oxygens_on_Hf": 0.48}, "Ga": {"effective_coordination_number": 3.68, "oxygen_bond_angstrom": 1.842, "share_of_its_oxygens_on_Si": 0.62, "share_of_its_oxygens_on_Hf": 0.25}}, "Si_O_Si_bridges": 43, "oxygens_on_one_Si": 10, "O_O_bonds": 0}, "structure_from_the_learned_potentials": {"cell_angstrom": [10.5, 10.5, 30.0], "elements": "O O O O O O O O O O Si O O Si O Si O Si Si Si O O Si O Si Si O O O O O O O O O Si Si Si Si O O O O Si Si Si Si O O O O O O Si O Si Si Si O Si Si O O O Si O O O O O O O O O Hf O O Hf O O O O Hf Hf O Hf Hf O O O O O O O Hf Hf Hf O O O Hf O O O O Hf O O O O O Hf Hf O O O O Hf O O O Hf Hf O O Hf Hf O O O Hf O Hf O O Hf Hf O Hf O Hf O O O O O O Ba Ba Ba O O O O O O Ga Ba Ga Ba Ba", "tags": "11111101011001100110110011000111111010000000110010101101010001010100000021221212222211112112111112211221111222121222221121212211222221111121221111111111111111111", "positions_angstrom": [[2.409, 7.032, 12.316], [8.427, 7.048, 11.002], [9.58, 10.188, 11.176], [1.393, 0.4, 10.149], [8.856, 4.125, 13.504], [0.871, 3.617, 13.307], [4.453, 9.65, 7.069], [2.892, 2.297, 14.365], [8.537, 1.467, 6.621], [10.134, 5.171, 11.477], [6.086, 5.363, 13.583], [7.376, 3.233, 5.308], [0.946, 4.693, 7.31], [3.531, 5.943, 12.256], [5.77, 0.083, 10.87], [6.876, 3.673, 9.231], [5.668, 2.308, 6.833], [5.729, 9.293, 11.879], [1.311, 2.016, 10.544], [7.638, 4.477, 6.349], [7.816, 4.456, 10.391], [6.956, 2.13, 9.743], [7.037, 1.801, 6.093], [3.736, 7.984, 9.128], [2.399, 3.098, 13.091], [10.404, 10.28, 9.802], [4.227, 7.091, 6.722], [0.634, 2.072, 6.901], [2.06, 8.692, 7.203], [10.32, 2.174, 11.196], [6.139, 4.107, 12.54], [4.166, 5.818, 10.726], [8.058, 1.617, 12.388], [2.413, 2.199, 11.695], [0.952, 8.51, 14.917], [10.15, 5.696, 7.333], [10.267, 7.469, 14.696], [1.544, 3.213, 7.639], [5.978, 0.838, 9.48], [6.539, 0.26, 5.716], [0.088, 8.867, 9.035], [5.784, 6.479, 8.698], [7.687, 3.846, 7.847], [4.573, 2.698, 7.959], [8.086, 7.631, 12.53], [4.8, 7.027, 9.893], [0.469, 8.68, 7.453], [9.09, 5.178, 6.208], [5.535, 7.987, 10.942], [5.279, 3.87, 8.873], [10.344, 0.675, 13.507], [10.352, 9.984, 6.677], [3.22, 4.429, 12.729], [9.582, 1.041, 12.183], [9.738, 0.863, 8.808], [10.29, 4.777, 13.1], [5.798, 6.813, 7.091], [9.044, 5.681, 10.392], [4.536, 1.378, 8.915], [9.944, 0.983, 7.207], [3.575, 8.362, 7.539], [9.38, 8.022, 13.398], [6.461, 5.6, 6.262], [4.76, 6.302, 13.316], [6.073, 9.755, 6.932], [7.244, 9.026, 12.463], [9.519, 5.755, 8.827], [6.605, 8.215, 6.78], [3.15, 3.108, 7.298], [6.627, 10.364, 8.348], [1.504, 2.949, 9.227], [10.481, 7.232, 6.936], [4.662, 1.365, 22.875], [3.065, 6.305, 17.09], [1.16, 8.086, 24.264], [1.157, 9.34, 22.681], [6.364, 1.904, 16.928], [6.408, 5.502, 23.164], [2.953, 0.011, 21.026], [1.162, 6.614, 22.877], [6.408, 4.127, 24.634], [8.156, 9.342, 22.682], [9.909, 5.503, 23.164], [4.661, 2.834, 24.266], [6.502, 7.863, 20.656], [1.174, 4.116, 20.596], [9.705, 1.274, 19.132], [9.925, 5.337, 21.064], [8.159, 6.617, 22.874], [6.409, 4.921, 20.924], [10.118, 2.862, 20.351], [1.163, 4.089, 22.684], [8.386, 7.868, 18.766], [6.425, 10.431, 20.984], [2.853, 6.607, 18.96], [1.188, 9.231, 20.515], [3.097, 1.185, 19.204], [2.911, 1.687, 24.692], [2.909, 4.128, 24.643], [1.117, 0.282, 19.109], [8.305, 3.988, 20.556], [9.905, 1.688, 24.692], [2.911, 6.938, 24.692], [2.663, 2.823, 20.351], [2.8, 1.81, 17.434], [6.304, 6.421, 19.179], [1.078, 5.303, 19.015], [6.409, 9.378, 24.64], [8.16, 1.37, 22.866], [4.66, 6.617, 22.873], [4.701, 7.681, 18.908], [9.907, 0.252, 23.165], [4.495, 3.945, 20.573], [6.408, 6.936, 24.691], [9.909, 6.938, 24.69], [4.666, 9.341, 22.679], [4.657, 4.09, 22.683], [2.909, 0.252, 23.164], [1.083, 7.867, 18.897], [7.751, 2.425, 19.512], [1.158, 1.365, 22.881], [4.706, 9.064, 20.501], [4.661, 8.086, 24.264], [9.816, 0.026, 21.008], [2.91, 9.379, 24.633], [8.159, 2.836, 24.26], [6.386, 1.102, 18.675], [4.979, 2.314, 19.564], [8.159, 4.094, 22.678], [6.414, 1.685, 24.689], [8.159, 8.087, 24.265], [9.908, 4.13, 24.636], [6.412, 0.25, 23.164], [2.916, 5.296, 21.015], [9.801, 1.967, 17.347], [9.979, 6.692, 19.39], [8.131, 9.198, 20.524], [8.323, 5.272, 19.04], [1.159, 2.838, 24.269], [4.666, 10.351, 18.882], [2.91, 5.5, 23.169], [9.904, 9.379, 24.637], [9.913, 8.016, 20.851], [4.642, 5.131, 19.005], [9.34, 7.166, 16.028], [8.136, 10.458, 18.886], [0.158, 5.956, 14.133], [8.184, 4.154, 16.488], [1.011, 0.764, 15.85], [2.023, 9.39, 12.677], [4.758, 9.571, 13.106], [6.879, 9.174, 16.186], [2.897, 8.057, 20.619], [6.682, 6.49, 17.241], [7.287, 6.458, 13.302], [6.073, 4.844, 15.088], [7.895, 7.899, 16.907], [6.711, 0.518, 14.658], [7.743, 3.394, 12.25], [3.994, 3.763, 16.389], [4.692, 7.65, 15.793]]}, "structure_after_r2SCAN": {"cell_angstrom": [10.5, 10.5, 30.0], "elements": "O O O O O O O O O O Si O O Si O Si O Si Si Si O O Si O Si Si O O O O O O O O O Si Si Si Si O O O O Si Si Si Si O O O O O O Si O Si Si Si O Si Si O O O Si O O O O O O O O O Hf O O Hf O O O O Hf Hf O Hf Hf O O O O O O O Hf Hf Hf O O O Hf O O O O Hf O O O O O Hf Hf O O O O Hf O O O Hf Hf O O Hf Hf O O O Hf O Hf O O Hf Hf O Hf O Hf O O O O O O Ba Ba Ba O O O O O O Ga Ba Ga Ba Ba", "tags": "11111101011001100110110011000111111010000000110010101101010001010100000021221212222211112112111112211221111222121222221121212211222221111121221111111111111111111", "positions_angstrom": [[2.406, 6.892, 12.346], [8.449, 7.022, 10.986], [9.527, 10.183, 11.143], [1.368, 0.392, 10.13], [8.977, 4.076, 13.424], [1.027, 3.64, 13.286], [4.453, 9.65, 7.069], [3.08, 2.118, 14.16], [8.537, 1.467, 6.621], [10.224, 5.185, 11.451], [6.168, 5.327, 13.461], [7.376, 3.233, 5.308], [0.946, 4.693, 7.31], [3.584, 5.874, 12.242], [5.807, 0.074, 10.87], [6.876, 3.673, 9.231], [5.668, 2.308, 6.833], [5.758, 9.252, 11.842], [1.29, 2.005, 10.516], [7.638, 4.477, 6.349], [7.902, 4.422, 10.347], [6.956, 2.13, 9.738], [7.037, 1.801, 6.093], [3.736, 7.984, 9.128], [2.516, 3.026, 12.999], [10.379, 10.273, 9.795], [4.227, 7.091, 6.722], [0.634, 2.072, 6.901], [2.06, 8.692, 7.203], [10.302, 2.185, 11.167], [6.252, 4.152, 12.324], [4.155, 5.794, 10.687], [8.098, 1.598, 12.433], [2.461, 2.22, 11.572], [1.106, 8.502, 14.759], [10.15, 5.696, 7.333], [10.378, 7.504, 14.619], [1.544, 3.213, 7.639], [5.978, 0.838, 9.48], [6.539, 0.26, 5.716], [0.088, 8.867, 9.035], [5.784, 6.479, 8.698], [7.687, 3.846, 7.847], [4.573, 2.698, 7.959], [8.138, 7.621, 12.511], [4.795, 7.011, 9.88], [0.469, 8.68, 7.453], [9.09, 5.178, 6.208], [5.571, 7.96, 10.893], [5.279, 3.87, 8.873], [10.544, 0.652, 13.359], [10.352, 9.984, 6.677], [3.399, 4.349, 12.749], [9.606, 1.018, 12.164], [9.738, 0.863, 8.808], [10.403, 4.77, 13.07], [5.798, 6.813, 7.091], [9.092, 5.666, 10.392], [4.536, 1.378, 8.915], [9.944, 0.983, 7.207], [3.575, 8.362, 7.539], [9.48, 8.005, 13.304], [6.461, 5.6, 6.262], [4.853, 6.291, 13.229], [6.073, 9.755, 6.932], [7.253, 8.98, 12.441], [9.519, 5.755, 8.827], [6.605, 8.215, 6.78], [3.15, 3.108, 7.298], [6.627, 10.364, 8.348], [1.504, 2.949, 9.227], [10.481, 7.232, 6.936], [4.653, 1.691, 22.404], [3.008, 6.607, 16.654], [1.151, 8.412, 23.794], [1.148, 9.666, 22.21], [6.347, 2.17, 16.635], [6.4, 5.828, 22.693], [2.939, 0.328, 20.579], [1.153, 6.941, 22.406], [6.399, 4.453, 24.164], [8.147, 9.668, 22.211], [9.9, 5.83, 22.693], [4.652, 3.161, 23.795], [6.453, 8.178, 20.227], [1.153, 4.476, 20.127], [9.701, 1.589, 18.76], [9.908, 5.701, 20.569], [8.15, 6.944, 22.403], [6.404, 5.272, 20.449], [10.118, 3.206, 19.927], [1.154, 4.415, 22.214], [8.228, 8.146, 18.351], [6.419, 10.762, 20.512], [2.815, 6.928, 18.516], [1.164, 9.543, 20.044], [3.12, 1.512, 18.81], [2.902, 2.013, 24.221], [2.9, 4.454, 24.172], [1.124, 0.596, 18.666], [8.304, 4.339, 20.098], [9.896, 2.015, 24.221], [2.902, 7.265, 24.221], [2.644, 3.208, 19.825], [2.864, 2.084, 17.03], [6.298, 6.754, 18.698], [1.043, 5.626, 18.52], [6.4, 9.705, 24.169], [8.151, 1.696, 22.395], [4.651, 6.943, 22.402], [4.672, 7.985, 18.449], [9.898, 0.578, 22.694], [4.486, 4.292, 20.107], [6.399, 7.262, 24.22], [9.9, 7.264, 24.219], [4.657, 9.668, 22.208], [4.648, 4.416, 22.212], [2.9, 0.579, 22.693], [1.076, 8.208, 18.401], [7.789, 2.743, 19.082], [1.15, 1.691, 22.41], [4.681, 9.359, 20.052], [4.652, 8.412, 23.793], [9.82, 0.336, 20.563], [2.901, 9.706, 24.162], [8.15, 3.162, 23.79], [6.391, 1.379, 18.371], [4.987, 2.594, 19.254], [8.151, 4.42, 22.208], [6.405, 2.011, 24.218], [8.15, 8.413, 23.794], [9.899, 4.456, 24.165], [6.403, 0.576, 22.693], [2.899, 5.65, 20.535], [9.873, 2.231, 16.968], [9.945, 7.025, 18.818], [8.106, 9.48, 20.076], [8.311, 5.574, 18.549], [1.15, 3.164, 23.798], [4.662, 10.646, 18.448], [2.901, 5.826, 22.698], [9.896, 9.706, 24.166], [9.893, 8.333, 20.31], [4.646, 5.419, 18.51], [9.439, 7.391, 15.974], [8.16, 10.747, 18.463], [0.174, 5.929, 14.164], [8.261, 4.215, 16.225], [1.072, 0.803, 15.707], [1.999, 9.316, 12.511], [4.694, 9.508, 12.995], [6.885, 9.512, 15.707], [2.868, 8.38, 20.16], [6.591, 6.808, 16.736], [7.383, 6.434, 13.317], [6.138, 4.605, 14.868], [7.822, 8.204, 16.457], [6.132, 0.994, 14.42], [7.855, 3.378, 12.173], [3.876, 4.14, 16.047], [4.611, 8.044, 15.434]]}, "run_times": ["melt and quench of 2 cells with the learned potential PET-MAD, 64 runs (161 atoms): 2,061 to 5,702 s each on 4 vCPUs (AMD EPYC, Intel Xeon).", "r²SCAN relaxation, 128 runs (161 atoms): 118 to 1,322 s each on 16 vCPUs (AMD EPYC, Intel Xeon).", "HSE06 single point, 4 runs (161 atoms): 533 to 965 s each on 16 vCPUs (AMD EPYC, Intel Xeon)."]}